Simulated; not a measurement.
{"formula": "Ti2PS10", "space_group": "P2_12_12", "property": "relaxed structure and formation energy", "method": {"name": "r²SCAN+rVV10", "program": "dft", "known_error": "On layered crystals in our tests, it missed measured formation enthalpies by 0.08 eV per atom and volumes by 1.9% on average. Its competing phases and elements may have used any of our builds. Put on one zero, their energies agreed within 0.13 meV per atom in nine of ten, but about one magnetic run in fifty ended in another state."}, "notes": ["A learned potential took the relaxation's first steps, and DFT finished it. No distortion of lower symmetry was looked for, except any that an order of spins or orbitals brings, so the crystal may be unstable against one.", "The hull is built from a list of measured and predicted phases of these elements, in the same method. Most of those were relaxed by a learned potential and then loosely by DFT, which in a few left the potential's cell as it was.", "In our tests the cohesive energies of 22 transition metals missed by 0.4 eV per atom on average, and a compound carries its elements' errors in proportion.", "A label such as Ti1 counts that element's sites, in the structure's order.", "Our list of phases has no other structure of this formula, so none was compared."], "caution": "Some of these results are doubtful; see the notes after them.", "values": {"formation_energy_eV_per_atom": -0.767, "energy_above_hull_meV_per_atom": 8, "cohesive_energy_eV_per_atom": 4.16, "band_gap_eV": 0.93, "gap_is_direct": false, "least_direct_gap_eV": 0.97, "density_g_per_cm3": 2.39, "volume_Å3_per_atom": 23.9, "magnetic_order": "none", "dimensions_of_bonding": 2, "is_polar": false, "nearest_neighbours_Å": {"P–S": 2.0, "S–S": 2.04, "Ti–S": 2.44}, "neighbours": {"Ti1 and Ti2": "8 S at 2.44 to 2.60 Å and 1 Ti at 3.15 Å", "P": "4 S at 2.00 to 2.11 Å", "S1": "1 P at 2.07 Å and 2 Ti at 2.54 and 2.56 Å", "S2, S3, S6, S7, S9 and S10": "1 S at 2.04 to 2.05 Å and 2 Ti at 2.44 to 2.53 Å", "S4": "1 S at 2.07 Å and 1 P at 2.11 Å (S–S–P 105°)", "S5 and S8": "1 P at 2.00 to 2.01 Å and 1 Ti at 2.58 to 2.60 Å (P–S–Ti 86°)"}, "lowest_mixture_of_other_formulas": [{"formula": "TiS3", "space_group": "P2_1/m", "share_of_atoms": 0.462, "formation_energy_eV_per_atom": -1.161, "structure_is_from": "the Materials Project"}, {"formula": "TiP2S8", "space_group": "P-4n2", "share_of_atoms": 0.423, "formation_energy_eV_per_atom": -0.567, "structure_is_by_analogy": true}, {"formula": "S", "share_of_atoms": 0.115}], "energy_above_that_mixture_meV_per_atom": 8}, "structure": {"cell": {"a": 13.092, "b": 13.19, "c": 7.198}, "sites": [["Ti", "4c", 0.0727, 0.2384, 0.4281], ["Ti", "4c", 0.201, 0.7521, 0.4262], ["P", "4c", 0.0593, 0.6595, 0.1102], ["S", "4c", 0.0603, 0.6212, 0.389], ["S", "4c", 0.0661, 0.8205, 0.6437], ["S", "4c", 0.0686, 0.8828, 0.3829], ["S", "4c", 0.072, 0.5323, 0.9334], ["S", "4c", 0.0688, 0.2605, 0.0719], ["S", "4c", 0.1456, 0.3515, 0.6677], ["S", "4c", 0.1708, 0.1114, 0.5986], ["S", "4c", 0.1925, 0.731, 0.0677], ["S", "4c", 0.1982, 0.3789, 0.405], ["S", "4c", 0.2265, 0.1361, 0.3365]], "relaxed_in": "r²SCAN+rVV10", "before_relaxation": {"source": "a guess, made by putting other elements into another crystal's structure, and relaxing or resizing it with learned potentials", "space_group": "P2_12_12", "cell": {"a": 13.084, "b": 13.829, "c": 7.434}, "sites": [["Ti", "4c", 0.0783, 0.2444, 0.4302], ["Ti", "4c", 0.1992, 0.7511, 0.4252], ["P", "4c", 0.0567, 0.6557, 0.1248], ["S", "4c", 0.0582, 0.6219, 0.3948], ["S", "4c", 0.0624, 0.8149, 0.6337], ["S", "4c", 0.0625, 0.8731, 0.3812], ["S", "4c", 0.071, 0.5333, 0.9562], ["S", "4c", 0.0726, 0.2704, 0.0853], ["S", "4c", 0.1501, 0.3463, 0.675], ["S", "4c", 0.1749, 0.1168, 0.585], ["S", "4c", 0.1893, 0.7235, 0.0781], ["S", "4c", 0.2025, 0.3783, 0.4224], ["S", "4c", 0.2295, 0.1477, 0.3331]]}}, "notes_on_the_results": {"notes": ["Through its 8 S, each Ti shares faces with 2 Ti, and an edge with 1 P. Through its 4 S, P shares edges with 2 Ti.", "The strongest bonds, judged by their lengths, form layers, and the shortest contact between those is S–S at 3.21 Å.", "The formation energy is relative to ω-Ti (lower in r²SCAN+rVV10 than its usual form), black P (measured enthalpies usually start from red P or else from white P, which lies higher) and orthorhombic S₈.", "The relaxed crystal is itself among the listed phases, one built by analogy with a form of Nb₂PS₁₀.", "No lower state came from starting with parallel or opposed spins.", "The band gap is indirect, from the zone-boundary point k = (0.5, 0, 0) to the zone-boundary point k = (0, 0, 0.5). The least direct gap lies at the zone-boundary point k = (0, 0, 0.5). Here k is in the reciprocal axes of the conventional cell.", "At its size, the gap in r²SCAN+rVV10 is typically 20 to 40% too narrow, by our tests, and can be under half the real one."]}, "run_times": {"relaxation_and_ground_state": ["The learned potential PET-MAD, first guess at the structure, which DFT may not use (52 atoms): 11 s on 4 vCPUs (AMD EPYC).", "r²SCAN+rVV10 single point, 4 runs (52 atoms): from 16 s (12 k-points, light settings) to 30 s (12 k-points, spin-polarised) on 16 vCPUs (AMD EPYC), summing to 96 s.", "r²SCAN+rVV10 relaxation, 2 runs (52 atoms): 32 s (32 k-points, 2 steps) and 56 s (16 k-points, 10 steps) on 16 vCPUs (AMD EPYC).", "r²SCAN+rVV10 single point with band energies, 2 runs (52 atoms, 24 k-points): 49 s (bands at 23 k-points) and 70 s (bands at 54 k-points) on 16 vCPUs (AMD EPYC).", "Together these used 82 vCPU-minutes."]}}